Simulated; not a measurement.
{"formula": "ZnV4(PO4)6", "space_group": "P-1", "property": "orbital make-up of the electronic states", "method": {"name": "r²SCAN+U (U = 1 eV on V), with Löwdin's projections of the states", "program": "our DFT code", "known_error": "In our tests on eleven compounds of Cr to Ni, VASP's U, which acts on other orbitals than our DFT code's, gave the d states 1 to 9 points more of the valence edge, in one made the lowest empty state another band's, and moved the d states' centre up by up to 0.4 eV and the anion's p down by up to 0.6 in the five where those were compared, while another choice of orbitals often changes a share by 10 to 60% of itself."}, "notes": ["Our DFT code projects the states on free atoms' orbitals, made orthogonal by Löwdin's method, and our own script averages over energy, so counts and shares are approximate.", "A shell's centre is the mean energy of the middle 80% of its filled states, over all its element's atoms, and its marks are the means around their 10% and 90% points. Its count includes its share of the bonds, so a formally empty shell has one too.", "What a shell has below the lowest energy that is counted, as in the 2s bands of N, O and F, is left out, so its count can be short.", "In our tests against measurement (in arXiv:1505.05245 and arXiv:2007.11150), r²SCAN put the d states of Zn and Cd 1.6 to 3.2 eV too high.", "Energies are from the valence-band top, and states are counted down to −12 eV, or −17 for Zn 3d. A shell may have gaps between its marks, so its centre is a mean and needn't be a level. Weight in a distant band can pull a mark far out, and the centre too.", "The U lowers the filled states of the shell that it acts on and raises the empty ones, so these figures depend on its size.", "The shares of the highest filled and the lowest empty state are means over any states that are degenerate with them. Those within 0.3 eV can differ, since a flatter band nearby can outweigh that state.", "The rest of the states lies in shells that aren't named, such as most elements' outer s, or in no orbital, as between the atoms. Most metals' empty p shells aren't projected on, so their neighbours' counts and shares take in part of that weight.", "The remaining notes are on the crystal's structure and ground state.", "r²SCAN+U can choose the wrong magnetic order, or give one to a crystal that really has none.", "A U can give moments to a compound with one d electron that really has none, as it does the metal SrVO₃, and VO₂, whose ions really pair."], "caution": "The crystal's structure or ground state is in some doubt; see the notes after the results.", "structure": {"cell": {"a": 6.153, "b": 8.151, "c": 9.34, "alpha": 109.66, "beta": 105.72, "gamma": 101.8}, "sites": [["Zn", "1a", 0, 0, 0], ["V", "2i", 0.058, 0.7163, 0.5216], ["V", "2i", 0.3725, 0.4779, 0.1162], ["P", "2i", 0.1133, 0.6103, 0.8385], ["P", "2i", 0.2082, 0.1615, 0.7559], ["P", "2i", 0.3797, 0.2443, 0.3463], ["O", "2i", 0.0059, 0.1923, 0.6418], ["O", "2i", 0.0789, 0.5453, 0.6525], ["O", "2i", 0.0983, 0.5108, 0.1468], ["O", "2i", 0.1482, 0.8101, 0.9102], ["O", "2i", 0.1956, 0.9627, 0.6966], ["O", "2i", 0.2125, 0.2322, 0.9344], ["O", "2i", 0.2326, 0.2976, 0.4569], ["O", "2i", 0.2522, 0.0544, 0.2146], ["O", "2i", 0.3285, 0.5572, 0.9224], ["O", "2i", 0.3678, 0.7272, 0.5369], ["O", "2i", 0.4191, 0.3852, 0.2728], ["O", "2i", 0.4476, 0.2816, 0.762]], "relaxed_in": "r²SCAN+U (U = 1 eV on V)", "starting_structure": "a calculated one from the Materials Project"}, "values": {"filled_shells": {"Zn 3d": {"electrons_per_atom": 9.9, "centre_eV": -4.25, "lower_mark_eV": -5.6, "upper_mark_eV": -2.2}, "V 3d": {"electrons_per_atom": 2.9, "centre_eV": -3.61, "lower_mark_eV": -7.6, "upper_mark_eV": -0.2}, "P 3p": {"electrons_per_atom": 1.0, "centre_eV": -6.06, "lower_mark_eV": -7.4, "upper_mark_eV": -2.8}, "O 2p": {"electrons_per_atom": 5.0, "centre_eV": -3.86, "lower_mark_eV": -7.5, "upper_mark_eV": -1.3}}, "shares_within_0.3_eV_of_the_valence_band_top_percent": {"V 3d": 61, "O 2p": 36, "P 3p": 1, "the rest": 3}, "shares_within_0.3_eV_of_the_conduction_band_bottom_percent": {"V 3d": 76, "O 2p": 20, "P 3p": 2, "the rest": 3}, "shares_of_the_highest_filled_state_percent": {"V 3d": 60, "O 2p": 37, "P 3p": 1, "the rest": 2}, "shares_of_the_lowest_empty_state_percent": {"V 3d": 79, "O 2p": 16, "P 3p": 2, "the rest": 3}}, "ground_state": {"method": "r²SCAN+U", "program": "our DFT code", "energy_above_hull_meV_per_atom": 34, "magnetic_order": "antiferromagnetic"}, "notes_on_the_results": {"notes": ["The remaining notes are on the crystal's structure and ground state.", "The electrons with a U may settle in several states, and this is the lowest that a search found in this cell."]}, "run_times": {"this_property": ["Our DFT code, r²SCAN+U single point with density of states (70 atoms, 45 k-points, 240-point k-mesh for the density of states, spin-polarised): 16 min on 16 vCPUs (AMD EPYC)."]}}